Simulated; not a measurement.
{"property": "binding of a point defect to a dislocation", "host": "BAs", "host_structure": "zinc-blende", "dislocation": "30° Shockley partial", "burgers_vector": "1/6⟨112⟩, 1.95 Å long", "line": "⟨110⟩", "glide_plane": "{111}", "core": "As core", "form": "glide set, with its core atoms paired along the line", "defect": "Sn in place of B", "series": ["Substitutes for B, and its vacancy, at the 30° Shockley partial (As core) in BAs, by defect", "Sn in place of B at the dislocations of BAs, by dislocation"], "definition": "The defect's energy in the perfect crystal less that at its best place found at the core, each over the same cell without it, so that a positive value means attraction. The defect is defined by the atoms added and removed, and may take any shape. The main value has the Fermi level at the middle of each method's own gap, and on each side the charge that HSE06 makes stable there, among those found. The cores' own bands keep their filling.", "cell": "A periodic cell of 576 atoms, 13.5 Å long along the line, has two straight dislocations of opposite sign, joined by a ribbon of intrinsic stacking fault. Each lies 16 Å from the nearest other, and the cell was strained to cancel its mean stress, except along the line. The two cores are chemically unlike, and can carry opposite charges, which shifts each one's electrostatic potential. One dislocation takes the defect.", "method": "Plane-wave PAW DFT in our DFT code, at 0 K, with no vibrations or spin–orbit coupling. Every run has a cutoff of 330 eV (the middle of its fade, and below the program's default for many elements), with our DFT code's larger frozen core for As, and Gaussian smearing of 0.01 eV. r²SCAN relaxed the structures, at its own lattice. The values in HSE06 and a dielectric-dependent r²SCAN hybrid (10.7% exact exchange, which is 1/ε∞ in r²SCAN) are single points on those. Each supercell's energy follows our DFT code's search for lower electronic states, magnetic ones included. The reference is a perfect supercell of 576 atoms with the same length along the line. Forces are under 0.02 eV/Å, at the k-point (¼, ¼, ¼). Charged cells have Kumagai and Oba's correction, with r²SCAN's static permittivity (a mean of 9.4), and the two cells are aligned by the potential at the atoms farthest from the cores. A charge counts only where our own test finds its carriers bound to the defect, and not spread through the cell or along a core. A carrier that only a hybrid's own relaxation would trap is missed.", "search": "At the core the learned potential PET-MAD made 68 relaxations, from unlike sites and from random leaps. At each charge of the main search another learned potential relaxed 47 starts. DFT relaxed 15 structures: the lowest of those and some sites picked for their strain or bonding, and at other charges its own lowest and some with a bond opened. The perfect crystal was searched likewise, with 3 in DFT.", "known_errors": "This kind of calculation missed its small check against measurements. In Si, r²SCAN binds neutral O 44% and neutral B 90% more strongly than measured, and neutral Au 53% more weakly, though measurements average over sites. A weaker check of sites, mostly against images of nitride alloys, passed with 9 of 10: in eight cases in GaN, AlN and diamond (four from one experiment) r²SCAN puts the solute on the observed side of the core, as its size alone would, and in GaN it picks the dislocation that gathers more Al, but not the one that gathers more Mg. Binding energies in other hosts, and the charge levels, are unchecked. In 15 repeats, a cell with 1.8 times the atoms changed r²SCAN's binding by 0.025 eV (3%) on average, and by up to 0.08 eV (20%) for a charged dopant in GaAs. In 5, a longer line changed it by 0.016 eV (1%) on average. In 29 random cases, two searches from different seeds, one twice as wide and neither with exchanges of atoms, gave main values within 0.05 eV in 25. For a vacancy and an interstitial in SiC they differed by 0.6 and 0.7 eV (19 and 66%). In 6 cases the energy at some charge differed by over 0.1 eV, so the other charges and the levels are less sure. On 67 bindings in 14 semiconductors, r²SCAN in VASP differed by 0.024 eV (2%) on average, and at most by 0.18 eV (43%), for Cu in InP. That leaves out five in which VASP ended in another spin state, and those in which it gave no value. In 58 tests of r²SCAN, PBEsol and RPBE on small cells, these settings gave forces within 0.5% of those at 600 eV with the default cores.", "doubts": ["A charged defect's binding here includes the electrostatic potential of a charged line, which depends on the distance to the other core, and in a real crystal on its screening.", "Some of these results are doubtful; see the notes after them."], "charge": {"at_the_core": -1, "in_the_perfect_crystal": 1}, "binding_energy_eV": {"r²SCAN": 1.46, "HSE06": 1.23, "dielectric-dependent r²SCAN hybrid": 1.4}, "agreement": "All find attraction. They span 0.23 eV, or 17% of their mean size.", "by_charge": {"+1": {"r²SCAN at the core": "4 As at 2.43–2.51 Å, 0.0 μB", "r²SCAN in the perfect crystal": "4 As at 2.43 Å, 0.0 μB", "binding_eV": {"r²SCAN": 0.96, "HSE06": 0.93}}, "0": {"r²SCAN at the core": "leaves electrons in a band", "r²SCAN in the perfect crystal": "leaves electrons in a band"}, "−1": {"r²SCAN at the core": "5 As at 2.43–2.86 Å, 0.0 μB", "r²SCAN in the perfect crystal": "leaves electrons in a band"}, "−3": {"r²SCAN at the core": "leaves electrons in a band", "r²SCAN in the perfect crystal": "not calculated"}}, "charge_levels": {"about": "Transitions between the charges that count, in eV above the perfect crystal's valence edge, so with no shallow, hydrogen-like ones. HSE06 has only the charges that r²SCAN makes stable, or nearly so, in or near its gap, at the core or in the crystal. The core's are given only within the window in which the clean core stays neutral, as judged by the clean array's bands and by opening a bond to trap two carriers.", "r²SCAN": {"crystal's_gap": 1.4, "in_the_perfect_crystal": "none found", "window": [0.11, 0.7], "at_the_core": {"+1/−1": 0.45}, "binding_eV_with_the_Fermi_level_at_the_window's_ends": [0.96, 1.46]}, "HSE06": {"crystal's_gap": 1.84, "in_the_perfect_crystal": "none found", "window": [0.12, 1.16], "at_the_core": {"+1/−1": 0.77}, "binding_eV_with_the_Fermi_level_at_the_window's_ends": [0.93, 1.71]}}, "by_place": {"about": "r²SCAN's binding at each unlike place that it relaxed, with the charge +1 there and in the perfect crystal. It leaves out 1 where the defect didn't hold that charge or the other dislocation changed, which may be lower.", "columns": ["x from the core's middle (Å)", "y", "the clean site's volume (% over the crystal's)", "nearest atoms", "binding (eV)"], "rows": [[0.4, 2.7, 6.0, "4 As at 2.43–2.51 Å", 0.96], [0.4, 2.7, 6.9, "4 As at 2.43–2.50 Å", 0.95], [-2.6, 2.8, 0.9, "4 As at 2.45–2.47 Å", 0.54], [1.6, 0.0, 6.2, "4 As at 2.44–2.50 Å", 0.35], [-6.9, -8.3, 0.0, "4 As at 2.43–2.44 Å", 0.0, "between the dislocations"], [0.9, -5.7, -3.1, "4 As at 2.40–2.42 Å", -0.78]]}, "structures_in_r²SCAN": {"about": "Of the main states. Atoms are given in Å from the guest, with z along the line, and at the core y normal to {111}. The crystal's nearest neighbours are 2.07 Å apart. A Löwdin charge depends on its basis, and suits only a comparison of the two places.", "clean_core": {"period_ang": 6.77, "in_6.77_ang_of_line": {"rings_of_3_4_5_or_7_atoms": {"5": 3}, "atoms_without_their_four_usual_neighbours": {"As bonded to 1 As and 3 B": 2}}, "shortest_and_longest_bonds_ang": {"B–As": [2.01, 2.19], "As–As": [2.6, 2.6]}, "least_and_greatest_bond_angle_deg": [93, 125]}, "at_the_core": {"ang_from_the_core's_middle": 1.5, "side": "level with its middle", "clean_site's_Voronoi_volume_percent_over_the_crystal's": -0.2, "clean_site's_neighbours": {"As": 4}, "electron's_potential_energy_at_the_clean_site_over_the_far_atoms'_eV": -0.31, "nearest_atoms": "5 As at 2.43–2.86 Å", "ang_off_its_site": 0.49, "host_atoms_that_moved_over_0.3_bonds": 1, "Lowdin_charge_e": 0.44, "moment_added_to_the_cell_muB": 0.0, "charge_correction_eV": 0.1, "atoms": ["Sn 0.00 0.00 0.00", "As 1.74 -0.93 -1.41", "As -1.59 -0.70 1.74", "As 0.00 2.47 0.12", "As -1.41 -0.70 -2.11", "As 1.36 -0.74 2.41", "B -0.33 0.08 3.25", "B 1.51 -2.85 -0.75", "B -1.47 -2.75 1.28", "As -0.48 -3.41 -0.51", "B -1.05 2.90 -1.66", "B 3.41 0.07 -1.01", "B 2.05 2.89 0.36", "B -1.07 2.94 1.80", "B -3.38 0.13 1.52"]}, "in_the_perfect_crystal": {"nearest_atoms": "4 As at 2.43 Å", "ang_off_its_site": 0.01, "host_atoms_that_moved_over_0.3_bonds": 0, "Lowdin_charge_e": 0.43, "moment_added_to_the_cell_muB": 0.0, "charge_correction_eV": 0.09, "atoms": ["Sn 0.00 0.00 0.00", "As 1.15 -0.82 1.98", "As 1.15 -0.82 -1.98", "As 0.00 2.43 0.00", "As -2.29 -0.82 0.00", "B 0.00 0.00 -3.46", "B 0.00 0.00 3.46", "B -3.01 0.00 -1.74", "B -3.01 0.00 1.74", "B -1.00 2.84 -1.74", "B -1.00 2.84 1.74", "B -2.00 -2.85 0.00", "B 2.02 2.84 0.00", "B 3.02 0.00 -1.74", "B 3.02 0.00 1.74", "B 1.01 -2.85 1.74", "B 1.01 -2.85 -1.74"]}}, "notes_on_the_results": {"doubts": ["In r²SCAN the clean cell would itself take up charge at that Fermi level, so the neutral line isn't the true reference there."]}, "run_times": ["r²SCAN relaxation of the host alone in the dipole's cell, with a search for lower electronic states, in our DFT code (576 atoms): 33 s on one H100.", "a search of a defect's sites and shapes, with the learned potential PET-MAD, 2 runs (576 atoms): 233 to 408 s each on 16 vCPUs (AMD EPYC 9755).", "r²SCAN relaxation of the defect in the dipole's cell, with a search for lower electronic states, in our DFT code, 15 runs (576 atoms): 21 to 50 s each on one H100.", "relaxations with a learned potential, and not DFT, 7 runs (576 atoms): 4 to 12 s each on one shared H100.", "r²SCAN relaxation of the host after the guest has left, in the dipole's cell, with a search for lower electronic states, in our DFT code, 2 runs (576 atoms): 21 to 26 s each on one H100.", "HSE06 single point of the defect in the dipole's cell, with a search for lower electronic states, in our DFT code, 2 runs (576 atoms): 35 s each on one H100.", "HSE06 single point of the host alone in the dipole's cell, with a search for lower electronic states, in our DFT code (576 atoms): 39 s on one H100.", "r²SCAN relaxation of carriers that the clean core traps, in the dipole's cell, with a search for lower electronic states, in our DFT code, 2 runs (576 atoms): 25 to 28 s each on one H100.", "HSE06 single point of carriers that the clean core traps, in the dipole's cell, with a search for lower electronic states, in our DFT code (576 atoms): 38 s on one H100.", "dielectric-dependent r²SCAN hybrid single point of the defect in the dipole's cell, with a search for lower electronic states, in our DFT code (576 atoms): 46 s on one H100.", "dielectric-dependent r²SCAN hybrid single point of the host alone in the dipole's cell, with a search for lower electronic states, in our DFT code (576 atoms): 48 s on one H100.", "r²SCAN relaxation of the host alone in the perfect supercell, with a search for lower electronic states, in our DFT code (576 atoms): 20 s on one H100.", "r²SCAN relaxation of the defect in the perfect supercell, with a search for lower electronic states, in our DFT code, 3 runs (576 atoms): 20 to 58 s each on one H100.", "HSE06 single point of the defect in the perfect supercell, with a search for lower electronic states, in our DFT code (576 atoms): 34 s on one H100.", "HSE06 single point of the host alone in the perfect supercell, with a search for lower electronic states, in our DFT code (576 atoms): 38 s on one H100.", "dielectric-dependent r²SCAN hybrid single point of the defect in the perfect supercell, with a search for lower electronic states, in our DFT code (576 atoms): 53 s on one H100.", "dielectric-dependent r²SCAN hybrid single point of the host alone in the perfect supercell, with a search for lower electronic states, in our DFT code (576 atoms): 47 s on one H100."]}